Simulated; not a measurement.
{"formula": "Sr5Ca5Bi6", "space_group": "Amm2", "property": "Bader charges", "method": {"name": "r²SCAN+rVV10, with Bader's analysis of the density", "program": "our DFT code", "known_error": "In our tests on over 100 crystals, our DFT code's and VASP's mean charges of an element differed by 0.01 e in the median, and by about 0.3 e at most, in perchlorates, where our DFT code's match a calculation with all the electrons."}, "notes": ["A Bader charge is not an oxidation state: in a salt it's usually smaller, and in an alloy it also counts how the atoms share the space.", "Our own script averages the atoms' charges, and gives any maximum of the density on a bond between two like atoms of a non-metal or metalloid to those atoms.", "Electrons between the atoms, as in an electride, count as an atom's unless the density has a maximum there.", "The values leave out spin–orbit coupling."], "caution": "The crystal's structure or ground state is in some doubt; see the notes after the results.", "values": {"mean_charges_e": {"Sr": 1.25, "Ca": 1.35, "Bi": -2.07}, "mean_basin_volumes_Å3": {"Sr": 24.0, "Ca": 16.8, "Bi": 56.0}, "electrons_outside_the_atoms_per_formula_unit": 0.61}, "structure": {"cell": {"a": 7.172, "b": 16.32, "c": 9.487}, "sites": [["Sr", "2a", 0, 0, 0], ["Sr", "4d", 0, 0.1245, 0.3783], ["Sr", "4e", 0.5, 0.1255, 0.127], ["Ca", "2b", 0.5, 0, 0.5084], ["Ca", "8f", 0.25, 0.1663, 0.7512], ["Bi", "2a", 0, 0, 0.6468], ["Bi", "2b", 0.5, 0, 0.8551], ["Bi", "4d", 0, 0.1971, 0.056], ["Bi", "4e", 0.5, 0.1924, 0.4514]], "relaxed_in": "r²SCAN+rVV10", "starting_structure": "a calculated one from the Alexandria database"}, "ground_state": {"method": "r²SCAN+rVV10", "program": "our DFT code", "energy_above_hull_meV_per_atom": 15, "magnetic_order": "ferromagnetic", "kind_of_order_is_decided_in_this_method": false}, "notes_on_the_results": {"notes": ["The density has maxima away from the nuclei, whose 0.61 electrons per formula unit belong to no atom.", "The basins leave out 3% of the cell, where the density is under 0.001 electrons per bohr³ or belongs to no atom.", "The remaining notes are on the crystal's structure and ground state.", "The magnetic order is undecided, since a rougher run with opposed spins, which are slight within the atomic spheres, ended near or below parallel spins and wasn't followed up. DFT often gives a metal weak moments that the real one lacks, so this one's may not be real.", "The ground state's bands, in r²SCAN+rVV10, touch or overlap only slightly, and that functional can close a real gap."]}, "run_times": {"this_property": ["Our DFT code, r²SCAN+rVV10 single point with Bader charges (16 atoms, 160 k-points, spin-polarised): 2.3 min on 16 vCPUs (AMD EPYC)."]}}